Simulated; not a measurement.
{"formula": "Ba2OF2", "space_group": "Ibam", "property": "Bader charges", "method": {"name": "r²SCAN, with Bader's analysis of the density", "program": "our DFT code", "known_error": "In our tests on over 100 crystals, our DFT code's and VASP's mean charges of an element differed by 0.01 e in the median, and by about 0.3 e at most, in perchlorates, where our DFT code's match a calculation with all the electrons."}, "notes": ["A Bader charge is not an oxidation state: in a salt it's usually smaller, and in an alloy it also counts how the atoms share the space.", "Our own script averages the atoms' charges, and gives any maximum of the density on a bond between two like atoms of a non-metal or metalloid to those atoms.", "The remaining notes are on the crystal's structure and ground state.", "The gap in r²SCAN is typically 20 to 30% too narrow, by our tests."], "values": {"mean_charges_e": {"Ba": 1.6, "O": -1.45, "F": -0.87}, "mean_basin_volumes_Å3": {"Ba": 27.1, "O": 20.7, "F": 18.4}}, "structure": {"cell": {"a": 6.622, "b": 10.896, "c": 6.546}, "sites": [["Ba", "8j", 0.1845, 0.1362, 0], ["O", "4a", 0, 0, 0.25], ["F", "8g", 0, 0.3003, 0.25]], "relaxed_in": "r²SCAN", "starting_structure": "a calculated one from the Alexandria database"}, "ground_state": {"method": "r²SCAN", "program": "our DFT code", "energy_above_hull_meV_per_atom": 75, "magnetic_order": "none"}, "notes_on_the_results": {"notes": ["The basins leave out 5% of the cell, where the density is under 0.001 electrons per bohr³."]}, "run_times": {"this_property": ["Our DFT code, r²SCAN single point with Bader charges (10 atoms, 180 k-points): 14 s on 4 vCPUs (AMD EPYC)."]}}